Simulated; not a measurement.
{"formula": "YPd2Zn10", "space_group": "Fmmm", "property": "optical response and colour of a metal", "method": {"name": "r²SCAN", "program": "dft", "known_error": "In our tests on 21 metals, its reflectance near 633 nm missed the measured one by 4 percentage points in the median, but by 19 to 28 in copper, TiN and AuAl₂, and in an earlier test by 38 in VN."}, "notes": ["The spectrum is that of independent particles, without local fields or spin–orbit coupling. The free electrons' damping isn't calculated, but taken as 0.1 eV. The transitions between bands are smeared by 0.1 eV, and their lifetimes, which would smooth peaks and dips, are left out.", "A reflectance is a flat surface's at normal incidence, and the colour is that of its mirror reflection in daylight. They and ε are means over polarisations. The film is free-standing and has that mean ε, and the sunlight is AM1.5G. The sphere is far smaller than the wavelength, and a value for a range is a mean over photon energy. The dip is the lowest clear local minimum from 390 to 750 nm, and its place is only rough.", "The lowest plasmon is taken as the first energy at which ε₁ rises through zero with an ε₂ under 2, or under 5 if that zero is sharp. The strongest peak of energy loss can lie far higher. Over 8 eV ε₁ often grazes zero, so the plasmon can be many eV wide, and another zero could have counted. Its energy hasn't been tested against measurement."], "structure": {"cell": {"a": 5.308, "b": 12.292, "c": 12.38}, "sites": [["Y", "4a", 0, 0, 0], ["Pd", "8d", 0.25, 0, 0.25], ["Zn", "8e", 0.25, 0.25, 0], ["Zn", "16m", 0, 0.1088, 0.3923], ["Zn", "16m", 0, 0.1734, 0.1781]], "relaxed_in": "r²SCAN", "starting_structure": "a calculated one from the Alexandria database"}, "values": {"unscreened_plasma_energy_of_free_electrons_eV": 5.51, "least_unscreened_plasma_energy_over_polarisations_eV": 5.33, "polarisation_of_plasmon_and_onset": "none, as they are those of the mean ε", "lowest_plasmon_eV": 12.2, "interband_onset_eV": null, "reflectance_percent": {"450 nm": 55, "550 nm": 61, "633 nm": 70, "650 nm": 71}, "permittivity_at_633_nm": {"ε1": -12, "ε2": 12}, "dip_in_reflectance": {"wavelength_nm": 390, "reflectance_percent": 53}, "interband_ε2": {"0.5 eV": 141, "0.75 eV": 84, "1 eV": 44, "1.25 eV": 27, "1.5 eV": 19, "2 eV": 12, "3 eV": 12, "5 eV": 5.9}, "plasmonic_quality_−ε1/ε2_at_633_nm": 1.0, "colour_CIELAB": {"L*": 83, "a*": 4, "b*": 7, "C*": 8}, "sunlight_absorbed_by_an_opaque_piece_percent": 27, "daylight_through_a_10_nm_film_percent": 32, "width_of_hyperbolic_range_eV": 0.0, "absorption_of_a_small_sphere_in_water_um2_per_um3": {"400 to 700 nm": 19, "700 to 1350 nm": 2.9}, "mean_interband_ε2_from_800_to_2500_nm": 56}, "ground_state": {"method": "r²SCAN", "program": "dft", "energy_above_hull_meV_per_atom": 68, "magnetic_order": "none"}, "notes_on_the_results": {"notes": ["The free electrons' plasma energy is 5.51 eV (5.7 along a, 5.3 along b and 5.5 along c). With the transitions between bands, the lowest plasmon lies at 12.20 eV, where the mean ε₁ rises through zero and ε₂, with the free electrons' part, is 1.0.", "The mean ε₂ of the transitions between bands is already over 1 at 0.3 eV, the lowest energy that is looked at, so no onset is given. A clear window, in which it stays under 1 just above the plasmon, is looked for only where the plasmon lies under 5 eV.", "At 633 nm, by axis, ε is −6.2 + 13i along a, −14 + 13i along b and −17 + 12i along c. Depending on the polarisation, it reflects 58% along a, 73% along b and 78% along c, a contrast of 19 points by the unrounded values.", "The absorption of a small sphere of it in water has no strong, clear peak between 0.5 and 5 eV, but rises to 88 μm² per μm³ by 5 eV. The sphere's plasmon needs ε₁ near −3.5 and a small ε₂."]}, "run_times": {"this_property": ["r²SCAN single point with independent-particle optics (13 atoms, 375 k-points, 163 bands, k·p interpolation between the k-points): 3.3 min on 4 vCPUs (AMD EPYC)."]}}